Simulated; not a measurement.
{"formula": "Cu2Au", "space_group": "I4/mmm", "property": "orbital make-up of the electronic states", "method": {"name": "r²SCAN, with Löwdin's projections of the states", "program": "our DFT code", "known_error": "In our tests on 61 crystals, our DFT code and VASP agreed within 0.05 eV on a centre and 1 point on a share nine times in ten, but another choice of orbitals often changes a share by 10 to 60% of itself, and typically moves a centre by 0.1 eV, or by 0.3 for an early metal's d and 0.7 for a metal's p."}, "notes": ["Our DFT code projects the states on free atoms' orbitals, made orthogonal by Löwdin's method, and our own script averages over energy, so counts and shares are approximate.", "A shell's centre is the mean energy of the middle 80% of its filled states, over all its element's atoms, and its marks are the means around their 10% and 90% points. Its count includes its share of the bonds, so a formally empty shell has one too.", "Energies are from the Fermi level, and states are counted down to −12 eV. A shell may have gaps between its marks, so its centre is a mean and needn't be a level. Weight in a distant band can pull a mark far out, and the centre too.", "Densities of states are of both spins, and are converged to about 5%, except beside narrow peaks and in dips. Those at the Fermi level are averaged over about 0.1 eV, so beside a steep edge they take in its tail.", "These states are calculated without spin–orbit coupling, which would split Au 5d."], "caution": "Some of these results are doubtful; see the notes after them.", "values": {"filled_shells": {"Cu 3d": {"electrons_per_atom": 9.8, "centre_eV": -2.7, "lower_mark_eV": -4.5, "upper_mark_eV": -1.7}, "Au 5d": {"electrons_per_atom": 9.8, "centre_eV": -4.86, "lower_mark_eV": -6.4, "upper_mark_eV": -2.3}}, "states_at_the_fermi_level_per_eV_per_atom": 0.28, "mean_states_per_eV_per_atom_in_ranges_from_the_fermi_level": {"−1.5 to 0 eV": 0.33, "−0.3 to 0 eV": 0.29, "0 to 0.3 eV": 0.28, "0 to 1.5 eV": 0.26}, "shares_at_the_fermi_level_percent": {"Cu 3d": 24, "Au 5d": 9, "the rest": 67}, "states_at_the_fermi_level_per_eV_per_atom_of_its_element": {"Cu 3d": 0.1, "Au 5d": 0.076}}, "structure": {"cell": {"a": 3.078, "c": 8.564}, "sites": [["Cu", "4e", 0, 0, 0.3217], ["Au", "2a", 0, 0, 0]], "relaxed_in": "r²SCAN", "starting_structure": "a calculated one from the Alexandria database"}, "ground_state": {"method": "r²SCAN", "program": "our DFT code", "energy_above_hull_meV_per_atom": 25, "magnetic_order": "none"}, "notes_on_the_results": {"notes": ["Within 1.5 eV of the Fermi level the density of states, per eV and atom and averaged over about 0.1 eV, is highest (1.08) at the lower end of that range. Within 1.5 eV of the Fermi level it is lowest (0.24) at the upper end of that range.", "The rest of the states lies in shells that aren't named, such as most elements' outer s, or in no orbital, as between the atoms. At the Fermi level it is so large that the named shells are a poor description. Most metals' empty p shells aren't projected on, so their neighbours' counts and shares take in part of that weight.", "The remaining notes are on the crystal's structure and ground state.", "Another structure of this formula, one from Alexandria in space group Cmcm, lies 18 meV per atom below the crystal."]}, "run_times": {"this_property": ["Our DFT code, r²SCAN single point with density of states (3 atoms, 12×12×12 k-mesh, 23×23×23 k-mesh for the density of states): 35 s on 4 vCPUs (Intel Xeon)."]}}